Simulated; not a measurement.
{"formula": "Sr2Ag3US6", "space_group": "C2/m", "property": "altermagnetism and spin splitting", "method": {"name": "r²SCAN", "program": "dft", "known_error": "Its classing of a given order agreed with a second analysis for all 137 antiferromagnets in our tests, so it is as sure as the calculated order and structure."}, "notes": ["These values belong to the calculated collinear order, which may well not be the real one, and another order would have others.", "The values leave out spin–orbit coupling.", "The remaining notes are on the crystal's structure and ground state.", "A partly filled 5f shell has several states in r²SCAN, and a calculation can end in one that is up to 0.1 eV per atom above the lowest, with another gap and another ranking of the magnetic orders.", "The moments on uranium are the spins alone, without the orbital moment, which opposes the spin and is usually as large or larger. The real moments on uranium, and their order, may be quite different, or they may vanish.", "r²SCAN puts the filled 5f levels of uranium too high and the empty ones too low, so the real gap may be much wider than r²SCAN's.", "r²SCAN can choose the wrong magnetic order, or give one to a crystal that really has none."], "structure": {"cell": {"a": 7.165, "b": 13.109, "c": 6.315, "beta": 107.3}, "sites": [["Ag", "2a", 0, 0, 0], ["Ag", "4g", 0, 0.3753, 0], ["Sr", "4h", 0, 0.174, 0.5], ["U", "2d", 0, 0.5, 0.5], ["S", "4i", 0.2412, 0, 0.7208], ["S", "8j", 0.2158, 0.3532, 0.7524]], "relaxed_in": "r²SCAN", "starting_structure": "a calculated one from the Alexandria database"}, "values": {"is_altermagnet": false, "largest_spin_moment_within_a_sphere_μB": 1.24}, "ground_state": {"method": "r²SCAN", "program": "dft", "energy_above_hull_meV_per_atom": 7, "magnetic_order": "antiferromagnetic"}, "notes_on_the_results": {"notes": ["In the calculated order, spins are opposed in all of the U–U pairs at 6.31 Å and in all at 7.16 Å. The real crystal's pattern can be another.", "It isn't an altermagnet, since a translation takes one spin's atoms to the other's, which makes the two spins' bands the same at every k-point. None of the orders that were searched is one."]}}